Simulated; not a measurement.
{"formula": "Ag2FeSiS4", "space_group": "Pc", "property": "surface energy and band edges", "of": {"face": "(0 1 0)", "termination": "S, with AgFeS at 0.15 Å beneath it as cut"}, "method": {"name": "r²SCAN on a slab, with HSE06 for the band edges that are marked so", "program": "dft", "known_error": "Magnets with a gap are untested, and on ten faces of other crystals ionisation energies were on average 0.8 eV too low in r²SCAN and 0.4 eV off in HSE06, and up to 1.7 and 1.1 too low."}, "notes": ["The slab was started in the crystal's magnetic order, and no other was tried at the face.", "The moments are sizes, for each element's outermost atoms, however deep those lie. Each is within a sphere whose radius is about 0.4 of its atom's shortest bond, so a change in that bond at the face changes the value by that alone.", "The cut breaks 4.0 Ag–S (2.59 Å) and 4.0 Fe–S (2.34 Å) bonds per nm², for the two new faces together.", "The slab's atoms weren't shaken in DFT, so any distortion that orders the orbitals at the face may have been missed. In our tests with a U on six faces whose ions have a choice of orbitals, shaking lowered two surface energies, by 12 and 23%.", "The slab is bare and stoichiometric. A learned potential (PET-OMat) chose its cut and starting positions, from which r²SCAN relaxed it, with its middle held. A reconstruction may have been missed.", "The remaining notes are on the crystal's structure and ground state.", "r²SCAN can choose the wrong magnetic order, or give one to a crystal that really has none."], "caution": "The crystal's structure or ground state is in some doubt; see the notes after the results.", "values": {"surface_energy_J_per_m2": 0.32, "ionisation_energy_eV": 5.51, "electron_affinity_eV": 4.71, "ionisation_energy_hse06_eV": 6.66, "electron_affinity_hse06_eV": 3.85, "gap_at_face_eV": 0.8, "tensile_surface_stress_averaged_over_directions_N_per_m": 0.3, "outer_atoms_move_out_from_slab_middle_A": {"S": 0.18}, "moment_within_spheres_of_topmost_atoms_μB": {"Fe": 3.25}, "their_moment_within_spheres_in_the_crystal_μB": {"Fe": 3.26}}, "structure": {"cell": {"a": 6.437, "b": 6.606, "c": 10.09, "beta": 129.03}, "sites": [["Ag", "2a", 0, 0.1491, 0], ["Ag", "2a", 0.2367, 0.3215, 0.7456], ["Fe", "2a", 0.7462, 0.3177, 0.2402], ["Si", "2a", 0.5014, 0.1857, 0.4941], ["S", "2a", 0.153, 0.1982, 0.4773], ["S", "2a", 0.4119, 0.3169, 0.2699], ["S", "2a", 0.6131, 0.1238, 0.0068], ["S", "2a", 0.8217, 0.3407, 0.7207]], "relaxed_in": "r²SCAN", "starting_structure": "a calculated one from the Materials Project", "slab": {"atoms": 96, "thickness_A": 19.8, "surface_cell": {"a": 10.09, "b": 10.19, "gamma": 78.8}}}, "ground_state": {"method": "r²SCAN", "program": "dft", "energy_above_hull_meV_per_atom": 6, "magnetic_order": "antiferromagnetic"}, "notes_on_the_results": {"notes": ["The remaining notes are on the crystal's structure and ground state.", "Without a U, the gap in r²SCAN of a compound with moments on an open d shell can be several times too narrow."]}, "run_times": {"this_property": ["The learned potential PET-OMat, first guess at the structure, which DFT may not use (32 atoms): 9 s on 4 vCPUs (AMD EPYC).", "The learned potential PET-OMat, screening and relaxations of candidate slabs, 4 runs: from 1.7 min (at most 96 atoms, 1 face) to 7.6 min (at most 195 atoms, 7 faces) on 16 vCPUs (AMD EPYC), summing to 17 min.", "r²SCAN single point, 18 runs (spin-polarised): from 41 s (32 atoms, 54 k-points) to 16 min (128 atoms, 9 k-points, cell with vacuum) on 16 vCPUs (AMD EPYC), summing to 93 min.", "r²SCAN single point, 7 runs (spin-polarised, cell with vacuum): from 7.7 min (128 atoms, 9 k-points) to 78 min (128 atoms, 25 k-points) on 32 vCPUs, summing to 2.4 h.", "r²SCAN relaxation in a fixed cell, 8 runs (spin-polarised, cell with vacuum): from 2.6 min (64 atoms, 8 k-points, 5 steps) to 7.5 min (96 atoms, 9 k-points, 5 steps) on 16 vCPUs (AMD EPYC), summing to 39 min.", "r²SCAN relaxation in a fixed cell, 2 runs (96 atoms, 18 k-points, spin-polarised, cell with vacuum, 6 steps): 7.3 to 8.8 min each on 32 vCPUs (AMD EPYC).", "r²SCAN single point with band energies (128 atoms, 9 k-points, bands at 14 k-points, spin-polarised, cell with vacuum): 14 min on 32 vCPUs (AMD EPYC).", "r²SCAN single point with band energies, 3 runs (spin-polarised): from 17 s (32 atoms, 12 k-points, bands at 1 k-point) to 6.8 min (96 atoms, 9 k-points, bands at 14 k-points, cell with vacuum) on 16 vCPUs (AMD EPYC), summing to 7.7 min.", "HSE06 single point with band energies (32 atoms, 12 k-points, bands at 4 k-points, spin-polarised): 2.0 min on 32 vCPUs (AMD EPYC).", "HSE06 single point, out of memory (96 atoms, 4 k-points, spin-polarised, cell with vacuum): 24 s on 16 vCPUs (AMD EPYC).", "HSE06 single point (64 atoms, 4 k-points, spin-polarised, cell with vacuum): 2.1 h on 32 vCPUs (AMD EPYC).", "HSE06 single point, unfinished, 2 runs (64 atoms, 8 k-points, spin-polarised, cell with vacuum): 5.0 h each on 32 vCPUs (AMD EPYC).", "HSE06 single point, with its SCF unconverged (64 atoms, 8 k-points, spin-polarised, cell with vacuum): 16 min on 32 vCPUs (AMD EPYC).", "Together these used 532 vCPU-hours.", "These runs were for 5 cuts of its faces together."]}}